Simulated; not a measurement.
{"formula": "ScAlCO", "space_group": "R-3m", "property": "surface energy and band edges", "of": {"face": "(0 0 0 1)", "termination": "half a plane of Sc, with O at 1.00 Å beneath it as cut"}, "method": {"name": "r²SCAN on a slab, with HSE06 for the band edges that are marked so", "program": "dft", "known_error": "In our tests on ten faces, ionisation energies were on average 0.4 eV off in HSE06 and 0.8 in r²SCAN, and up to 1.1 and 1.7 too low (MgO), and seven faces' affinities 0.3 and 0.4 eV off on average, and up to 0.9 and 1.2; the surface energy is untested."}, "notes": ["The cut leaves half of one plane on each side, and a face that ends in a whole plane can have very different values.", "The cut breaks 32.4 Sc–O (2.13 Å) bonds per nm², for the two new faces together.", "The slab is bare and stoichiometric. A learned potential (PET-OMat) chose its cut and starting positions, from which r²SCAN relaxed it, with its middle held. A reconstruction may have been missed.", "The remaining notes are on the crystal's structure and ground state.", "A real form can lie above another if it is made at high pressure or temperature. DFT can also misrank two forms, as r²SCAN puts rutile above anatase, and hcp Co above bcc."], "caution": "Some of these results are doubtful; see the notes after them.", "structure": {"cell": {"a": 3.27, "c": 30.08}, "sites": [["Sc", "3a", 0, 0, 0], ["Sc", "3b", 0, 0, 0.5], ["Al", "6c", 0, 0, 0.2391], ["C", "6c", 0, 0, 0.1181], ["O", "6c", 0, 0, 0.3002]], "relaxed_in": "r²SCAN", "starting_structure": "a measured one from the Crystallography Open Database", "slab": {"atoms": 48, "thickness_A": 30.1, "surface_cell": {"a": 3.27, "b": 5.66, "gamma": 90.0}}}, "values": {"surface_energy_J_per_m2": 2.67, "ionisation_energy_eV": 2.53, "electron_affinity_eV": 1.91, "ionisation_energy_hse06_eV": 2.77, "electron_affinity_hse06_eV": 1.58, "gap_at_face_eV": 0.62, "tensile_surface_stress_averaged_over_directions_N_per_m": -4.5, "outer_atoms_move_out_from_slab_middle_A": {"Sc": -0.83}}, "ground_state": {"method": "r²SCAN", "program": "dft", "energy_above_hull_meV_per_atom": 15, "magnetic_order": "none"}, "notes_on_the_results": {"notes": ["Another cut of this face, which the learned potential puts about as low or lower, wasn't calculated to the end or failed a check.", "The remaining notes are on the crystal's structure and ground state.", "The crystal lies 15 meV per atom above another structure of this formula, one from the Materials Project in space group P6_3mc.", "At its size, the gap in r²SCAN is typically 20 to 40% too narrow, by our tests, and can be under half the real one."]}, "run_times": {"this_property": ["The learned potential PET-OMat, first guess at the structure, which DFT may not use (8 atoms): 9 s on 4 vCPUs (Intel Xeon).", "The learned potential PET-OMat, screening and relaxations of candidate slabs, 3 runs (at most 128 atoms): from 32 s (1 face) to 5.1 min (13 faces) on 16 vCPUs (AMD EPYC), summing to 6.8 min.", "r²SCAN relaxation in a fixed cell, 9 runs (cell with vacuum): from 18 s (48 atoms, 28 k-points, 4 steps) to 97 s (48 atoms, 48 k-points, 7 steps) on 16 vCPUs (AMD EPYC), summing to 5.9 min.", "r²SCAN single point, 13 runs: from 12 s (32 atoms, 27 k-points, cell with vacuum) to 94 s (48 atoms, 102 k-points, cell with vacuum) on 16 vCPUs (AMD EPYC), summing to 7.8 min.", "r²SCAN single point, 10 runs: from 12 s (8 atoms, 324 k-points) to 33 s (32 atoms, 14 k-points, cell with vacuum) on 4 vCPUs, summing to 3.7 min.", "r²SCAN single point with band energies, 3 runs (cell with vacuum): from 27 s (48 atoms, 27 k-points, bands at 23 k-points) to 65 s (96 atoms, 15 k-points, bands at 17 k-points) on 16 vCPUs (AMD EPYC), summing to 2.0 min.", "r²SCAN single point with band energies, 2 runs (8 atoms, bands at 1 k-point): 5 s (196 k-points) and 6 s (169 k-points) on 4 vCPUs (AMD EPYC).", "HSE06 single point with band energies (8 atoms, 169 k-points, bands at 2 k-points): 12 s on 16 vCPUs (AMD EPYC).", "HSE06 single point, 4 runs (cell with vacuum): from 32 s (32 atoms, 10 k-points) to 2.3 min (64 atoms, 6 k-points) on 16 vCPUs (AMD EPYC), summing to 4.7 min.", "Together these used 7.6 vCPU-hours.", "These runs were for 5 cuts of its faces together."]}}